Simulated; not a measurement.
{"formula": "C15H10Cl2O2", "space_group": "P-1", "property": "Bader charges", "method": {"name": "r²SCAN+rVV10, with Bader's analysis of the density", "program": "our DFT code", "known_error": "In our tests on over 100 crystals, our DFT code's and VASP's mean charges of an element differed by 0.01 e in the median, and by about 0.3 e at most, in perchlorates, where our DFT code's match a calculation with all the electrons."}, "notes": ["Sites are numbered by element in the order of the structure's list, and are given only where an element's atoms differ by 0.05 e or more.", "A Bader charge is not an oxidation state: in a salt it's usually smaller, and in an alloy it also counts how the atoms share the space.", "Our own script averages the atoms' charges, and gives any maximum of the density on a bond between two like atoms of a non-metal or metalloid to those atoms."], "caution": "The crystal's structure or ground state is in some doubt; see the notes after the results.", "values": {"mean_charges_e": {"C": 0.11, "H": 0.13, "O": -1.23, "Cl": -0.23}, "charges_of_unlike_sites_e": {"C1": 0.04, "C2": 0.09, "C3": -0.01, "C4": 0.1, "C5": 0.0, "C6": 0.03, "C7": -0.03, "C8": 0.58, "C9": 0.94, "C10": -0.04, "C11": -0.03, "C12": 0.02, "C13": -0.05, "C14": -0.02, "C15": -0.04, "H1": 0.08, "H2": 0.07, "H3": 0.07, "H4": 0.65, "H5": 0.09, "H6": 0.07, "H7": 0.11, "H8": 0.07, "H9": 0.04, "H10": 0.05}, "mean_basin_volumes_Å3": {"C": 10.1, "H": 5.9, "O": 15.8, "Cl": 30.5}}, "structure": {"cell": {"a": 6.958, "b": 7.771, "c": 12.654, "alpha": 93.29, "beta": 103.4, "gamma": 109.25}, "sites": [["C", "2i", 0.1797, 0.2419, 0.2352], ["C", "2i", 0.1921, 0.0851, 0.2793], ["C", "2i", 0.2083, 0.2661, 0.1317], ["C", "2i", 0.2371, 0.953, 0.2197], ["C", "2i", 0.2481, 0.1326, 0.0703], ["C", "2i", 0.2624, 0.9762, 0.1157], ["C", "2i", 0.2656, 0.7551, 0.6932], ["C", "2i", 0.2699, 0.6306, 0.7684], ["C", "2i", 0.2759, 0.1478, 0.9578], ["C", "2i", 0.2794, 0.3144, 0.9105], ["C", "2i", 0.2782, 0.7132, 0.5876], ["C", "2i", 0.2876, 0.4599, 0.7364], ["C", "2i", 0.2911, 0.3202, 0.8052], ["C", "2i", 0.2967, 0.5464, 0.5547], ["C", "2i", 0.3011, 0.4231, 0.6286], ["H", "2i", 0.1451, 0.3432, 0.2824], ["H", "2i", 0.1965, 0.3894, 0.0996], ["H", "2i", 0.2534, 0.8854, 0.7195], ["H", "2i", 0.2614, 0.7963, 0.8849], ["H", "2i", 0.269, 0.429, 0.9579], ["H", "2i", 0.2739, 0.8113, 0.5304], ["H", "2i", 0.2975, 0.8738, 0.07], ["H", "2i", 0.3024, 0.1976, 0.765], ["H", "2i", 0.307, 0.5136, 0.4723], ["H", "2i", 0.3155, 0.2927, 0.6046], ["O", "2i", 0.2565, 0.6681, 0.8707], ["O", "2i", 0.2938, 0.0166, 0.9052], ["Cl", "2i", 0.1515, 0.0567, 0.4072], ["Cl", "2i", 0.2655, 0.762, 0.2751]], "relaxed_in": "r²SCAN+rVV10", "starting_structure": "a measured one from the Crystallography Open Database"}, "ground_state": {"method": "r²SCAN+rVV10", "program": "our DFT code", "energy_above_hull_meV_per_atom": 241, "magnetic_order": "none"}, "notes_on_the_results": {"notes": ["The basins leave out 2% of the cell, where the density is under 0.001 electrons per bohr³.", "The remaining notes are on the crystal's structure and ground state.", "Its volume ends 7% smaller than in the measured structure from which it began. The calculation leaves out thermal and zero-point expansion.", "In our tests on crystals of molecules, so narrow a gap in r²SCAN+rVV10 was typically 25 to 40% narrower than HSE06's, which may itself be too narrow."]}, "run_times": {"this_property": ["Our DFT code, r²SCAN+rVV10 single point with Bader charges (58 atoms, 80 k-points): 34 s on 16 vCPUs (AMD EPYC)."]}}